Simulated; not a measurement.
{"formula": "Cr2NiB2", "space_group": "P4/mbm", "property": "relaxed structure and formation energy", "method": {"name": "r²SCAN", "program": "dft", "known_error": "On magnetic metals in our tests, it missed measured formation enthalpies by 0.08 eV per atom and volumes by 2% on average. Its competing phases and elements may have used any of our builds. Put on one zero, their energies agreed within 0.13 meV per atom in nine of ten, but about one magnetic run in fifty ended in another state."}, "notes": ["A learned potential took the relaxation's first steps, and DFT finished it. No distortion of lower symmetry was looked for, except any that an order of spins or orbitals brings, so the crystal may be unstable against one.", "The hull is built from a list of measured and predicted phases of these elements, in the same method. Most of those were relaxed by a learned potential and then loosely by DFT, which in a few left the potential's cell as it was.", "In our tests the cohesive energies of 22 transition metals missed by 0.4 eV per atom on average, and a compound carries its elements' errors in proportion.", "The states at the Fermi level are averaged over about 0.1 eV.", "r²SCAN puts the magnetic metals Cr, Fe and Co too low in energy beside many of their compounds, so one that has been made can seem unstable, most of all where that element is among its competing phases. In our tests, the formation energies of CoSb, Co₂P, Zr₂Co, HfCo₂, FeGe, FeSi and Cr₃Si lay about 0.1 to 0.2 eV per atom above measured ones, but those of Pt's alloys with Cr or Fe (CrPt₃, FePt, FePt₃ and Fe₃Pt) lay about as far below.", "r²SCAN can give a metal moments that are too large, or that the real one lacks, and can choose the wrong order."], "values": {"formation_energy_eV_per_atom": -0.335, "energy_above_hull_meV_per_atom": 17, "cohesive_energy_eV_per_atom": 5.14, "band_gap_eV": 0.0, "states_at_fermi_level_per_eV_per_atom": 0.69, "unenhanced_sommerfeld_coefficient_mJ_per_K2_per_mol_of_atoms": 1.62, "density_g_per_cm3": 6.82, "volume_Å3_per_atom": 8.98, "magnetic_order": "antiferromagnetic", "kind_of_order_is_decided_in_this_method": true, "net_moment_μB_per_formula_unit": 0.0, "dimensions_of_bonding": 3, "is_polar": false, "nearest_neighbours_Å": {"B–B": 1.76, "Ni–B": 2.14, "Cr–B": 2.23}, "neighbours": {"Cr": "6 B at 2.23 Å, 4 Ni at 2.52 Å and 5 Cr (1 at 2.64 and 4 at 2.79 Å)", "Ni": "4 B at 2.14 Å and 8 Cr at 2.52 Å", "B": "1 B at 1.76 Å, 2 Ni at 2.14 Å and 6 Cr at 2.23 Å"}, "shortest_distances_of_other_pairs_Å": {"Ni–Ni": 3.15}, "lowest_mixture_of_other_formulas": [{"formula": "CrB", "space_group": "I4_1/amd", "share_of_atoms": 0.68, "formation_energy_eV_per_atom": -0.424, "structure_is_from": "the Materials Project"}, {"formula": "Cr3Ni20B6", "space_group": "Fm-3m", "share_of_atoms": 0.29, "formation_energy_eV_per_atom": -0.217, "structure_is_by_analogy": true}, {"formula": "Cr", "share_of_atoms": 0.03}], "energy_above_that_mixture_meV_per_atom": 17}, "structure": {"cell": {"a": 5.34, "c": 3.149}, "sites": [["Cr", "4g", 0.1745, 0.6745, 0], ["Ni", "2b", 0, 0, 0.5], ["B", "4h", 0.3834, 0.8834, 0.5]], "relaxed_in": "r²SCAN", "before_relaxation": {"source": "a calculated one from the Alexandria database", "space_group": "P4/mbm", "cell": {"a": 5.405, "c": 3.009}, "sites": [["Cr", "4g", 0.1743, 0.6743, 0], ["Ni", "2b", 0, 0, 0.5], ["B", "4h", 0.3844, 0.8844, 0.5]]}}, "notes_on_the_results": {"notes": ["The formation energy is relative to antiferromagnetic bcc Cr, ferromagnetic fcc Ni and α-rhombohedral B.", "Another structure of this formula, one built by analogy with a form of W₂NiB₂, in space group Immm, lies 10 meV per atom below the crystal. That structure has a formation energy of −0.345 eV per atom and 9.1 Å³ per atom, and is listed with 5 atoms in its primitive cell. On its own mesh of k-points, that structure's gap is 0.3 eV in r²SCAN (a full calculation may find another magnetic order, and a gap that differs by about 1 eV).", "The relaxed crystal is itself among the listed phases, one from Alexandria."]}, "run_times": {"relaxation_and_ground_state": ["The learned potential PET-OMat, first guess at the structure, which DFT may not use (10 atoms): 8 s on 4 vCPUs (Intel Xeon).", "r²SCAN single point, 3 runs: from 7 s (10 atoms, 1,000 k-points) to 38 s (20 atoms, 490 k-points, spin-polarised) on 4 vCPUs, summing to 53 s.", "r²SCAN relaxation, 2 runs: 12 s (10 atoms, 400 k-points, 6 steps) and 60 s (20 atoms, 192 k-points, spin-polarised, 9 steps) on 4 vCPUs (Intel Xeon 6975P-C).", "r²SCAN single point, 15 runs (10 atoms): from 7 s (504 k-points, light settings) to 27 s (448 k-points, spin-polarised, light settings) on 4 vCPUs (AMD EPYC), summing to 4.4 min.", "r²SCAN single point, 13 runs (20 atoms, spin-polarised): from 8 s (250 k-points, light settings) to 23 s (252 k-points, light settings) on 16 vCPUs, summing to 3.0 min.", "r²SCAN relaxation, 2 runs (spin-polarised): 15 s (10 atoms, 400 k-points, 10 steps) and 22 s (20 atoms, 250 k-points, 7 steps) on 16 vCPUs.", "r²SCAN single point with band energies (20 atoms, 490 k-points, bands at 138 k-points, spin-polarised): 23 s on 16 vCPUs (AMD EPYC).", "Together these used 91 vCPU-minutes."]}}